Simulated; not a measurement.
{"material": "amorphous La₅₇Ti₄₃ oxide", "nominal_atomic_percent": {"La": 20.99, "O": 63.17, "Ti": 15.84}, "how_its_cells_were_made": "The learned potential PET-MAD-S 1.6 cooled 6 melts of about 101 atoms (starting temperature 3600 to 4100 K) at 79 to 91 K/ps, with its pressure corrected to DFT's, to 45% of their starting temperature, and then to 300 K in a few ps. VASP, in r²SCAN+rVV10 without spin, then relaxed each glass's atoms and volume at 0 K. Springs kept the hot anions from pairing. So fast a quench leaves more disorder than a real glass has, and the composition may really crystallise or unmix.", "cell": "Number 6 of 6. One cell's values scatter about the glass's.", "atoms_in_the_cell": {"La": 22, "O": 65, "Ti": 16}, "structure": {"method": "A learned potential's quench, last relaxed in r²SCAN+rVV10 by our DFT code.", "cubic_cell_side_angstrom": 11.411, "positions_angstrom": {"La": [[9.79, 4.73, 9.96], [1.75, 8.64, 4.98], [0.55, 2.35, 1.15], [1.72, 3.03, 7.52], [4.52, 4.09, 1.45], [7.26, 7.19, 6.44], [4.72, 10.65, 5.47], [7.21, 2.04, 10.75], [6.97, 1.49, 3.09], [10.01, 9.15, 7.67], [3.95, 0.37, 0.35], [9.9, 7.45, 3.52], [8.11, 1.85, 6.81], [4.91, 4.08, 5.58], [1.96, 10.67, 8.38], [1.25, 6.83, 8.43], [5.3, 5.09, 9.16], [10.72, 11.4, 5.09], [6.03, 10.02, 9.11], [1.89, 4.89, 3.77], [6.96, 8.8, 1.4], [3.83, 8.01, 11.19]], "O": [[6.38, 4.3, 11.29], [3.51, 10.06, 9.99], [3.31, 1.0, 7.56], [4.13, 8.13, 4.56], [5.21, 0.92, 9.8], [2.07, 8.67, 1.55], [8.83, 9.47, 2.82], [7.68, 5.94, 8.68], [8.92, 8.91, 5.51], [3.12, 9.36, 6.8], [0.59, 1.33, 8.69], [1.77, 0.19, 1.37], [3.89, 5.55, 10.99], [2.63, 11.32, 4.48], [5.23, 7.24, 1.86], [0.2, 9.77, 3.46], [4.18, 5.35, 3.62], [8.97, 5.53, 5.39], [2.19, 4.82, 9.02], [10.73, 7.32, 1.16], [0.49, 9.95, 6.51], [2.6, 3.01, 5.3], [8.85, 3.55, 0.49], [6.52, 2.84, 8.5], [8.31, 0.18, 4.87], [10.35, 2.21, 5.81], [10.97, 9.95, 0.6], [3.61, 7.43, 8.79], [10.48, 0.91, 11.02], [7.02, 3.22, 5.23], [11.27, 1.47, 3.36], [1.22, 7.21, 10.87], [8.9, 3.09, 3.53], [8.29, 6.24, 11.38], [11.08, 4.9, 7.95], [2.76, 2.99, 11.26], [6.67, 4.03, 2.55], [6.01, 0.48, 7.18], [8.49, 5.79, 2.68], [2.71, 2.68, 2.59], [5.56, 1.83, 1.15], [7.87, 8.64, 8.43], [6.42, 5.74, 4.67], [8.87, 8.98, 11.05], [0.33, 4.23, 11.02], [0.82, 6.97, 3.32], [5.22, 6.12, 6.99], [9.3, 2.57, 8.94], [2.1, 5.46, 1.38], [0.21, 4.39, 5.32], [5.62, 8.85, 6.97], [5.43, 9.99, 0.37], [10.06, 7.19, 9.52], [6.25, 10.62, 3.53], [11.12, 7.16, 6.31], [8.36, 11.4, 9.88], [6.83, 8.13, 4.03], [4.79, 1.67, 4.34], [2.52, 6.73, 6.38], [8.13, 0.27, 1.15], [9.72, 0.09, 7.61], [0.18, 9.29, 9.47], [4.14, 3.43, 7.75], [6.2, 7.79, 10.33], [0.02, 4.0, 2.73]], "Ti": [[10.61, 3.01, 4.09], [3.01, 1.67, 4.09], [0.9, 10.1, 1.81], [5.23, 7.01, 3.67], [2.15, 4.64, 10.85], [1.11, 7.0, 1.41], [4.03, 7.64, 7.05], [4.97, 1.7, 8.16], [10.58, 5.44, 6.3], [7.82, 9.85, 4.25], [7.77, 4.61, 4.03], [10.77, 8.3, 10.87], [7.92, 7.36, 9.82], [7.79, 4.84, 1.08], [9.25, 10.93, 0.02], [10.25, 1.06, 9.13]]}}, "density": {"method": "The volume that VASP's r²SCAN+rVV10 gave after the learned potential's quench.", "known_error": "It was 4% from the measured density (root mean square) in 45 oxide glasses and dense films.", "g_per_cm3": 5.43}, "thermal_conductivity": {"method": "Calculated by the harmonic theory of Allen and Feldman, in r²SCAN+rVV10 without spin, by our plane-wave PAW DFT code. That relaxed the cell's atoms again at its volume, to 0.003 eV/Å, and found its force constants by perturbation theory, at 500 eV and Γ. They were interpolated to 4×4×4 wavevectors, with the long-ranged forces of the Born charges. A mode's diffusivity sums its couplings to the others by the heat flux, and we gave that sum's delta function a Gaussian's standard deviation of 0.96 meV, which is four spacings of the lower half of the modes. The modes have Bose–Einstein statistics, and the structure is frozen at every temperature. Anharmonicity, the long free paths of sound waves, any electrons' heat and a film's interfaces are left out.", "known_error": "It usually reads low, and it failed its check on films. For about 55 bulk oxide glasses at room temperature, it gave a median 0.8 of the measured value, and 0.65 to 1.1 for eight in ten. About a quarter of those were measured as diffusivities, which we multiplied by our own heat capacities. For 19 oxide and nitride films the median was 0.8 too, but that range was 0.5 to 1.6, and it predicted the changes between one laboratory's films no better than assuming none. In–Zn and In–Ga–Zn oxides read 0.45 to 0.75, and no oxide of Hf or Zr could be checked. Other temperatures are nearly unchecked, and the cold values can be much lower still, as Si₃N₄'s was at 100 K.", "at_300_k_w_per_m_k": 0.746, "along_x_y_and_z_at_300_k_w_per_m_k": [0.742, 0.754, 0.743], "by_temperature_w_per_m_k": {"100 K": 0.39, "150 K": 0.527, "200 K": 0.627, "250 K": 0.697, "300 K": 0.746, "400 K": 0.808, "500 K": 0.842, "600 K": 0.862}}, "dielectric_response": {"method": "Perturbation theory in r²SCAN+rVV10 by our DFT code, on a shifted 2×2×2 mesh, with the ions' part from the harmonic modes at Γ. One soft mode can dominate that part in a cell.", "known_error": "These weren't themselves checked against measurements. In 356 oxide cells both constants were a median 2% above those of a method in VASP, whose static constant erred by about 25% against measured oxides. That one was 1.6 to 1.8 times too high for five of nine films with much La or Zr, and only 0.4 to 0.6 of the four highest measured constants, those of Nb₂O₅, SrTa₂O₆, LaLuO₃ and a bismuth borate.", "electronic_dielectric_constant": 4.47, "static_dielectric_constant": 25.3, "mean_born_charges_e": {"La": 4.27, "O": -2.53, "Ti": 4.39}}, "run_times": ["r²SCAN+rVV10 relaxation, perturbation theory with a field and Allen–Feldman sums in our DFT code (103 atoms): 775 s on 16 vCPUs (AMD EPYC)."]}